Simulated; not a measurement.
{"formula": "CaMo2O4", "space_group": "Pnma", "property": "effective masses", "method": {"name": "r²SCAN+U without spin–orbit coupling or phonons, as the bare bands' conductivity masses, averaged over each edge's carriers at 300 K", "program": "The DFT code and BoltzTraP2 26.3.1"}, "notes": ["A carrier's mass is the harmonic mean over directions.", "The distance to the next band is the least at one k-point, among the states within 0.1 eV of the edge.", "The masses are averaged over magnetic domains.", "The moments are held in their order, which a real crystal may have lost at 300 K. Another order, even of nearly the same energy, can halve or double a heavy mass.", "These masses can depend strongly on the U, and with the same U two codes differed by a quarter in one of our tests. Real carriers in such a crystal may hop as small polarons, which are left out.", "The remaining notes are on the crystal's structure and ground state.", "The gap in r²SCAN+U may be too narrow, but a U on Mo or W can also open a gap in a crystal that is really a metal.", "r²SCAN+U can choose the wrong magnetic order, or give one to a crystal that really has none."], "caution": "Some of these results are doubtful; see the notes after them.", "structure": {"cell": {"a": 9.511, "b": 3.102, "c": 11.322}, "sites": [["Ca", "4c", 0.2396, 0.25, 0.1564], ["Mo", "4c", 0.0604, 0.25, 0.3844], ["Mo", "4c", 0.0876, 0.25, 0.8985], ["O", "4c", 0.0897, 0.25, 0.5742], ["O", "4c", 0.297, 0.25, 0.8229], ["O", "4c", 0.3792, 0.25, 0.5305], ["O", "4c", 0.4722, 0.25, 0.2839]], "relaxed_in": "r²SCAN+U (U = 2.7 eV on Mo)", "starting_structure": "a calculated one from the Materials Project"}, "values": {"electron_mass_mₑ": 3.9, "electron_masses_by_direction_mₑ": {"along c": 3.4, "along b": 4.0, "along a": 4.3}, "electron_density_of_states_mass_mₑ": 5.6, "effective_density_of_conduction_states_at_300_K_per_cm3": 3.3e+20, "distance_to_the_next_conduction_band_of_its_spin_eV": 0.0, "hole_mass_mₑ": 16, "hole_masses_by_direction_mₑ": {"along a": 9.1, "along b": 20, "along c": 34}, "hole_density_of_states_mass_mₑ": 14, "effective_density_of_valence_states_at_300_K_per_cm3": 1.3e+21, "distance_to_the_next_valence_band_of_its_spin_eV": 0.0}, "ground_state": {"method": "r²SCAN+U", "program": "dft", "energy_above_hull_meV_per_atom": 0, "magnetic_order": "antiferromagnetic"}, "notes_on_the_results": {"notes": ["HSE06 puts a band edge in another valley, so the masses may differ from these.", "The magnetic cell is twice as large as the crystal's primitive cell. That folds the bands, so the next band can be the same one, brought from another wavevector.", "The remaining notes are on the crystal's structure and ground state.", "The lowest calculated mixture of competing phases rests on the fitted energy of Mo, with which that metal's compounds are usually off by 0.1 eV for each of its atoms, and seldom by over 0.3. Alloys and other metal-rich compounds of Mo are left out in r²SCAN+U, and one of them might lower the mixture.", "In its magnetic order, a distortion shifts atoms by up to 0.03 Å, which is averaged out in the structure that is given.", "A U works against bonds between atoms of Mo or W, and favours moments in their place: in our tests with r²SCAN, it removed the pairs of MoO₂'s measured structure, and took the real La₂Mo₂O₇ from 9 to 67 meV per atom above the hull. Here such atoms have moments and lie near enough to bond, so those moments, the structure and any gap may be false, and the crystal may seem more stable than it is."], "on_the_method": {"known_error": "We have no test on magnets or on bands as narrow as its electrons' and holes', whose masses depend strongly on the functional and the U, and whose real carriers often hop as small polarons."}}, "run_times": {"this_property": ["r²SCAN+U single point with band energies, 9 runs (56 atoms, 60 k-points, spin-polarised): from 55 s (bands at 2 k-points) to 9.1 min (bands at 206 k-points) on 16 vCPUs (AMD EPYC), summing to 40 min.", "BoltzTraP2, band interpolation and Boltzmann transport (56 atoms, 48 bands, 463 irreducible k-points): 10 s on 4 vCPUs (Intel Xeon).", "Together these used 11 vCPU-hours."]}}